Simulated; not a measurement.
{"formula": "MnFeGe", "space_group": "Pmmn", "property": "magnetic moments under pressure", "method": {"name": "r²SCAN, from cells of slightly less and more volume with the shape and atoms relaxed, at 0 K", "program": "dft", "known_error": "In our tests of r²SCAN on three strongly magnetic metals, the net moment's fall with pressure was within 12% of the measured one in two of them, but three times too small in YFe₂, and in 29 crystals whose d ln m/d ln V was 1 or more, another meta-GGA found no magnetic order in half, and typically differed by a factor of two in the rest."}, "notes": ["r²SCAN can give V, Cr or Mn moments that are too large, or that the real metal lacks, and may then make it far too soft. In one test, on ten metals in which a third or more of the atoms were of those elements and had at least 1 μB, three bulk moduli were 24 to 43% below the measured ones, and the rest within 18%.", "The remaining notes are on the crystal's structure and ground state.", "r²SCAN can give a metal moments that are too large, or that the real one lacks, and can choose the wrong order.", "r²SCAN's large moments on Mn made several metals' volumes over 5% too large in our tests."], "caution": "The crystal's structure or ground state is in some doubt; see the notes after the results.", "values": {"log_moment_slope_with_log_volume": 0.58, "hydrostatic_bulk_modulus_GPa": 111}, "structure": {"origin_choice": 2, "cell": {"a": 3.089, "b": 4.027, "c": 6.647}, "sites": [["Mn", "2a", 0.25, 0.25, 0.1437], ["Fe", "2b", 0.25, 0.75, 0.5272], ["Ge", "2a", 0.25, 0.25, 0.7616]], "relaxed_in": "r²SCAN", "starting_structure": "a calculated one from the Alexandria database"}, "ground_state": {"method": "r²SCAN", "program": "dft", "energy_above_hull_meV_per_atom": 0, "magnetic_order": "antiferromagnetic"}, "notes_on_the_results": {"notes": ["With 2% less and more volume (steps of 0.02 in ln V), and the shape and atoms relaxed, in the same magnetic order, the pressure changes by +2.33 and −2.10 GPa, which is a bulk modulus of 111 GPa. Each 1% of volume changes a by 0.58%, b by 0.23% and c by 0.19%.", "The integral of the spin density's size, which is 2.23 μB per atom, changes by −1.16% when squeezed and by +1.15% when stretched, so d ln m/d ln V is 0.58.", "The remaining notes are on the crystal's structure and ground state.", "Against the structure on which the magnetic orders were first compared, the lowest one's relaxation strains the crystal by up to 3.7% and shifts atoms by up to 0.06 Å."]}, "run_times": {"this_property": ["r²SCAN relaxation in a fixed cell, 8 runs (12 atoms, 540 k-points, spin-polarised): from 13 s (2 steps) to 49 s (4 steps) on 16 vCPUs, summing to 3.7 min."]}}